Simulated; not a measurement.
{"formula": "NaLi5Cl6", "space_group": "C2/m", "property": "effective masses", "method": {"name": "r²SCAN without spin–orbit coupling or phonons, as the bare bands' conductivity masses, averaged over each edge's carriers at 300 K", "program": "The DFT code and BoltzTraP2 26.3.1", "known_error": "In our tests against HSE06 with spin–orbit coupling, r²SCAN's mean masses were 8% off for the electrons of 12 semiconductors and 13% off for the holes of nine, which were mostly too light."}, "notes": ["A carrier's mass is the harmonic mean over directions.", "The distance to the next band is the least at one k-point, among the states within 0.1 eV of the edge.", "The remaining notes are on the crystal's structure and ground state.", "The gap of a halide in r²SCAN is typically 25 to 35% too narrow, by our tests."], "structure": {"cell": {"a": 6.378, "b": 11.065, "c": 6.368, "beta": 109.44}, "sites": [["Na", "2a", 0, 0, 0], ["Li", "2d", 0, 0.5, 0.5], ["Li", "4g", 0, 0.3322, 0], ["Li", "4h", 0, 0.1683, 0.5], ["Cl", "4i", 0.2588, 0, 0.7383], ["Cl", "8j", 0.241, 0.3267, 0.7458]], "relaxed_in": "r²SCAN", "starting_structure": "a calculated one from the Alexandria database"}, "values": {"electron_mass_mₑ": 0.47, "electron_masses_by_direction_mₑ": {"at 4° from c": 0.48, "across that direction": 0.47}, "electron_density_of_states_mass_mₑ": 0.47, "effective_density_of_conduction_states_at_300_K_per_cm3": 8e+18, "conduction_bottom_at": "Γ", "distance_to_the_next_conduction_band_eV": 0.58, "hole_mass_mₑ": 2.1, "hole_masses_by_direction_mₑ": {"along [101]": 1.9, "along [10−1]": 2.1, "along b": 2.3}, "hole_density_of_states_mass_mₑ": 8.2, "effective_density_of_valence_states_at_300_K_per_cm3": 5.9e+20, "valence_top_at": "Γ", "distance_to_the_next_valence_band_eV": 0.0}, "ground_state": {"method": "r²SCAN", "program": "dft", "energy_above_hull_meV_per_atom": 11, "magnetic_order": "none"}, "run_times": {"this_property": ["r²SCAN single point with band energies, 5 runs (12 atoms, 36 k-points): from 3 s (bands at 88 k-points) to 4 s (bands at 320 k-points) on 16 vCPUs (AMD EPYC), summing to 19 s.", "BoltzTraP2, band interpolation and Boltzmann transport (12 atoms, 7 bands, 613 irreducible k-points): 8 s on 4 vCPUs (Intel Xeon).", "Together these used 5.6 vCPU-minutes."]}}